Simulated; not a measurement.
{"formula": "ScF3", "space_group": "R-3c", "property": "lattice thermal conductivity", "of": {"temperature_K": 600}, "method": {"name": "the phonons' Boltzmann equation with three-phonon, four-phonon and isotope scattering, and wave-like tunnelling between branches, on forces from r²SCAN", "program": "The DFT code, phono3py 4.13 and FourPhonon 1.3, with our own scripts for the force constants", "known_error": "In our tests near 300 K, some in PBEsol, crystals that were too anharmonic for this method or had imaginary modes came out at 0.3 to 4 times the measured value."}, "notes": ["Wavevectors q are in the reciprocal axes of the conventional cell.", "The remaining notes are on the crystal's structure and ground state.", "The gap of a halide in r²SCAN is typically 25 to 35% too narrow, by our tests."], "caution": "Some of these results are doubtful; see the notes after them.", "values": {"conductivity_W_per_m_K": null}, "structure": {"cell": {"a": 5.622, "c": 13.968}, "sites": [["Sc", "6b", 0, 0, 0], ["F", "18e", 0.4516, 0, 0.25]], "relaxed_in": "r²SCAN", "starting_structure": "a calculated one from the Materials Project"}, "ground_state": {"method": "r²SCAN", "program": "dft", "energy_above_hull_meV_per_atom": 0, "magnetic_order": "none"}, "notes_on_the_results": {"notes": ["The conductivity isn't settled, since at 600 K the calculated widths of its phonons are on average 14.1% of their frequencies, and we trust this perturbation theory only up to 8%. Without four-phonon scattering, whose calculated rates are unsure once they are so high, the mean width would be 7.9%. The fitted force constants give no imaginary phonon.", "The solution itself came to 2.39 W/(m K), as a mean over directions. That and the figures below may be far off, and count as no values. In our tests, crystals that were too anharmonic mostly came out at 0.4 to 0.9 times their measured conductivities, but CuI at 4 times. The force constants were fitted to the forces in 108 randomly displaced supercells, with Born charges found by perturbation theory with r²SCAN.", "By direction, the solution came to 2.34 W/(m K) in the plane of a and b, and 2.48 along c.", "The heat capacity is 2.48 MJ/(m³ K). In displacements as large as classical thermal motion's, the cubic forces are 27% of the harmonic ones. The strongest bonds set that figure, which says little of a loosely held atom. Over all the modes, most of which carry little heat, the phonons' widths are on average 14.1% of their frequencies, and would be 7.9% without four-phonon scattering. Four-phonon collisions make 28% of the scattering of those that carry the heat.", "Half of the heat is carried by phonons below 209 cm⁻¹, and nine tenths below 390, in a spectrum that reaches 672. Half is carried by free paths of over 0.97 nm, in modes that hold 14% of the heat capacity. Half is carried by phonons that are faster than 3.4 km/s, and half by those that live longer than 0.22 ps. These medians follow whichever modes still carry the heat, so more scattering can raise them.", "By frequency, in steps of 50 cm⁻¹ from zero, the shares of the heat are 5, 21, 11, 10, 10, 12, 10, 13 and 6%, with 1% above 450. By branch, counted from the lowest at each wavevector, the first 6 carry 7, 12, 6, 5, 4 and 2%, and the other 18 together 64%.", "These are the 8 modes with the largest shares of the heat on this mesh of 1,215 wavevectors, each with its number of equivalent wavevectors, its frequency, speed and lifetime, and their joint share: branch 2 at q = (0, 1/9, 1/5), ×6, 23 cm⁻¹, 2.7 km/s, 3.4 ps, 0.5%; branch 2 at q = (1/9, 2/9, 2/5), ×12, 54 cm⁻¹, 3.4 km/s, 1.4 ps, 0.4%; branch 1 at q = (0, 1/9, 1/5), ×6, 21 cm⁻¹, 2.7 km/s, 3.0 ps, 0.4%; branch 2 at q = (1/9, 1/3, 7/5), ×12, 85 cm⁻¹, 4.0 km/s, 0.74 ps, 0.3%; branch 1 at q = (1/9, 1/9, 1/5), ×12, 38 cm⁻¹, 3.3 km/s, 0.92 ps, 0.3%; branch 2 at q = (1/9, 1/3, 3/5), ×12, 64 cm⁻¹, 3.1 km/s, 1.2 ps, 0.3%; branch 2 at q = (1/9, 2/9, 6/5), ×12, 84 cm⁻¹, 4.2 km/s, 0.63 ps, 0.3%; branch 2 at q = (1/9, 1/3, 4/5), ×12, 71 cm⁻¹, 3.2 km/s, 1.1 ps, 0.3%. The modes nearest Γ also stand for the longer waves that the mesh misses, so their shares, and those of the lowest frequencies, depend on the mesh. The four-phonon rates are sampled at random, so the lifetime and share of a mode that is scattered mostly that way can be far off.", "It would be 36% higher without four-phonon scattering, the same with one isotope of each element, and 4% lower by relaxation times, which treat every collision as resisting the flow. Tunnelling between modes gives 39% of it, or 0.92 W/(m K), which is left out of the shares of the heat above. In grains of 100 nm, whose walls scatter every phonon, it is 2.37 W/(m K), or 99% as much. That includes 0.92 W/(m K) of tunnelling, which was calculated again with the walls' scattering added to the modes' widths. Of the heat in those grains, tunnelling aside, half is carried below 209 cm⁻¹ and nine tenths below 390, and the lowest three branches carry 25%. With tunnelling, the conductivity within such a grain is 2.32 W/(m K) along a, 2.32 along b and 2.46 along c. Tunnelling isn't calculated again for the mean values without four-phonon scattering and with one isotope of each element, but is held at 0.92 W/(m K).", "By the fitted force constants, the lowest optical mode at Γ is 46 cm⁻¹, with 100% of its kinetic energy on F; and the lowest mode of the waves that double the cell, at q = (0, 1/2, 1), is 61 cm⁻¹, with 52% of its kinetic energy on F and 48% on Sc. A mode can be low because its atoms are heavy, so these shares needn't show which atom is held most loosely.", "At 600 K its phonons are strongly damped. Heat then also shifts their frequencies, which is left out, and can change the value by a third or more.", "A separate calculation of its harmonic spectrum, by frozen waves, found no imaginary mode at its own wavevectors."]}, "run_times": {"this_property": ["Drawing of randomly displaced supercells: 1 s on 4 vCPUs (AMD EPYC).", "r²SCAN single point, 110 runs: from 5 s (24 atoms, 9 k-points) to 25 s (40 atoms, 9 k-points) on 4 vCPUs (AMD EPYC), summing to 27 min.", "r²SCAN single point, 2 runs (40 atoms, 12 k-points): 8 s each on 16 vCPUs (AMD EPYC).", "r²SCAN DFPT permittivity and Born charges with their ground state (8 atoms, 4×4×4 k-mesh, further k-points of its own for the field's response): 16 s on 4 vCPUs (AMD EPYC).", "phono3py and FourPhonon, phonon Boltzmann transport with three-phonon scattering and randomly sampled four-phonon processes, after a fit of force constants to given forces (8 atoms, 1,215 three-phonon q-points): 3.3 min on 16 vCPUs (AMD EPYC).", "Together these used 2.8 vCPU-hours."]}}